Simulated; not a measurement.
{"formula": "MgNb2Rh3Sb3", "space_group": "Cc", "property": "orbital make-up of the electronic states", "method": {"name": "r²SCAN, with Löwdin's projections of the states", "program": "our DFT code", "known_error": "In our tests on 61 crystals, our DFT code and VASP agreed within 0.05 eV on a centre and 1 point on a share nine times in ten, but another choice of orbitals often changes a share by 10 to 60% of itself, and typically moves a centre by 0.1 eV, or by 0.3 for an early metal's d and 0.7 for a metal's p."}, "notes": ["Our DFT code projects the states on free atoms' orbitals, made orthogonal by Löwdin's method, and our own script averages over energy, so counts and shares are approximate.", "A shell's centre is the mean energy of the middle 80% of its filled states, over all its element's atoms, and its marks are the means around their 10% and 90% points. Its count includes its share of the bonds, so a formally empty shell has one too.", "Energies are from the valence-band top, and states are counted down to −12 eV, or −17 for Nb 4d, Sb 5s and Sb 5p. A shell may have gaps between its marks, so its centre is a mean and needn't be a level. Weight in a distant band can pull a mark far out, and the centre too.", "The shares of the highest filled and the lowest empty state are means over any states that are degenerate with them. Those within 0.3 eV can differ, since a flatter band nearby can outweigh that state.", "The rest of the states lies in shells that aren't named, such as most elements' outer s, or in no orbital, as between the atoms. Most metals' empty p shells aren't projected on, so their neighbours' counts and shares take in part of that weight.", "These states are calculated without spin–orbit coupling, which would split Sb 5p."], "caution": "The crystal's structure or ground state is in some doubt; see the notes after the results.", "structure": {"cell": {"a": 7.575, "b": 13.104, "c": 7.579, "beta": 109.57}, "sites": [["Mg", "4a", 0, 0.0849, 0], ["Nb", "4a", 0.002, 0.2508, 0.505], ["Nb", "4a", 0.0046, 0.4169, 0.0049], ["Rh", "4a", 0.3648, 0.4073, 0.1148], ["Rh", "4a", 0.3724, 0.2412, 0.6364], ["Rh", "4a", 0.3943, 0.0836, 0.1358], ["Sb", "4a", 0.2438, 0.0785, 0.7562], ["Sb", "4a", 0.2504, 0.2471, 0.2575], ["Sb", "4a", 0.2625, 0.4191, 0.7478]], "relaxed_in": "r²SCAN", "starting_structure": "a calculated one from the Open Quantum Materials Database"}, "values": {"filled_shells": {"Nb 4d": {"electrons_per_atom": 4.1, "centre_eV": -2.32, "lower_mark_eV": -5.4, "upper_mark_eV": -0.4}, "Rh 4d": {"electrons_per_atom": 8.4, "centre_eV": -2.95, "lower_mark_eV": -4.6, "upper_mark_eV": -1.2}, "Sb 5s": {"electrons_per_atom": 1.5, "centre_eV": -9.98, "lower_mark_eV": -10.6, "upper_mark_eV": -6.0}, "Sb 5p": {"electrons_per_atom": 3.7, "centre_eV": -3.4, "lower_mark_eV": -5.3, "upper_mark_eV": -0.7}}, "shares_within_0.3_eV_of_the_valence_band_top_percent": {"Nb 4d": 39, "Rh 4d": 29, "Sb 5p": 24, "Sb 5s": 1, "the rest": 8}, "shares_within_0.3_eV_of_the_conduction_band_bottom_percent": {"Nb 4d": 80, "Rh 4d": 9, "Sb 5p": 5, "Sb 5s": 3, "the rest": 3}, "shares_of_the_highest_filled_state_percent": {"Nb 4d": 35, "Rh 4d": 33, "Sb 5p": 22, "Sb 5s": 1, "the rest": 9}, "shares_of_the_lowest_empty_state_percent": {"Nb 4d": 86, "Sb 5s": 5, "Sb 5p": 3, "Rh 4d": 2, "the rest": 3}}, "ground_state": {"method": "r²SCAN", "program": "our DFT code", "energy_above_hull_meV_per_atom": 0, "magnetic_order": "none"}, "notes_on_the_results": {"notes": ["The remaining notes are on the crystal's structure and ground state.", "Without spin–orbit coupling, a narrow gap in r²SCAN of a compound of Sb, Te, Hg or Tl can be too wide as well as too narrow."]}, "run_times": {"this_property": ["Our DFT code, r²SCAN single point with density of states (18 atoms, 100 k-points, 648-point k-mesh for the density of states): 2.4 min on 16 vCPUs (AMD EPYC)."]}}